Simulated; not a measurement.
{"formula": "InSnVCl6", "space_group": "P312", "property": "effective masses", "method": {"name": "r²SCAN+U+rVV10 without spin–orbit coupling or phonons, as the bare bands' conductivity masses, averaged over each edge's carriers at 300 K", "program": "The DFT code and BoltzTraP2 26.3.1"}, "notes": ["A carrier's mass is the harmonic mean over directions.", "The distance to the next band is the least at one k-point, among the states within 0.1 eV of the edge.", "A density-of-states mass is that of one band with both spins which would hold as many carriers.", "The moments are held in their order, which a real crystal may have lost at 300 K. Another order, even of nearly the same energy, can halve or double a heavy mass.", "These masses can depend strongly on the U, and with the same U two codes differed by a quarter in one of our tests. Real carriers in such a crystal may hop as small polarons, which are left out.", "Coordinates of k are in the reciprocal axes of the conventional cell.", "The remaining notes are on the crystal's structure and ground state.", "In our tests on five chlorides and bromides, the gap in r²SCAN with a U was up to 1.5 eV too narrow.", "r²SCAN+U+rVV10 can choose the wrong magnetic order, or give one to a crystal that really has none."], "caution": "Some of these results are doubtful; see the notes after them.", "values": {"electron_mass_mₑ": 3.5, "electron_masses_by_direction_mₑ": {"in the ab plane": 3.0, "along c": 5.1}, "electron_density_of_states_mass_mₑ": 3.6, "effective_density_of_conduction_states_at_300_K_per_cm3": 1.7e+20, "conduction_bottom_at": "near k = (0.65, −0.31, 0.03)", "distance_to_the_next_conduction_band_of_its_spin_eV": 1.41, "distance_to_the_conduction_bottom_of_the_other_spin_eV": 1.54, "hole_mass_mₑ": 2.3, "hole_masses_by_direction_mₑ": {"in the ab plane": 3.3, "along c": 1.5}, "hole_density_of_states_mass_mₑ": 3.3, "effective_density_of_valence_states_at_300_K_per_cm3": 1.5e+20, "valence_top_at": "M", "distance_to_the_next_valence_band_of_its_spin_eV": 0.04, "distance_to_the_valence_top_of_the_other_spin_eV": 0.18}, "structure": {"cell": {"a": 6.878, "c": 6.386}, "sites": [["In", "1a", 0, 0, 0], ["Sn", "1d", "1/3", "2/3", 0.5], ["V", "1f", "2/3", "1/3", 0.5], ["Cl", "6l", 0.388, 0.0438, 0.7194]], "relaxed_in": "r²SCAN+U+rVV10 (U = 1 eV on V)", "starting_structure": "a calculated one from the Alexandria database"}, "ground_state": {"method": "r²SCAN+U+rVV10", "program": "dft", "energy_above_hull_meV_per_atom": 137, "magnetic_order": "ferromagnetic", "kind_of_order_is_decided_in_this_method": false}, "notes_on_the_results": {"notes": ["HSE06 puts the valence top near k = (0.33, 0, 0), so the holes' masses may differ from these.", "The gap of these bands, 0.53 eV, is well under HSE06's, 1.66, but HSE06 can overstate the gaps of such compounds, so either may be the nearer.", "The real crystal may be a metal, without these band edges.", "The remaining notes are on the crystal's structure and ground state.", "The magnetic order is undecided, since the lowest states are too close to rank with confidence.", "The gap depends on the order: in r²SCAN+U+rVV10 and on the same k-points, another state, with opposed spins and no net moment, has a gap that is 0.17 eV wider."], "on_the_method": {"known_error": "We have no test on magnets or on bands as narrow as its electrons', whose masses depend strongly on the functional and the U, and whose real carriers often hop as small polarons."}}, "run_times": {"this_property": ["r²SCAN+U+rVV10 single point with band energies, 6 runs (9 atoms, 192 k-points, spin-polarised): from 11 s (bands at 1 k-point) to 97 s (bands at 320 k-points) on 16 vCPUs (Intel Xeon), summing to 4.2 min.", "BoltzTraP2, band interpolation and Boltzmann transport (9 atoms, 4 bands, 197 irreducible k-points): 4 s on 4 vCPUs (AMD EPYC).", "Together these used 67 vCPU-minutes."]}}